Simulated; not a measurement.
{"formula": "SrIr4In8", "space_group": "I4/mmm", "property": "Mössbauer parameters", "of": {"nucleus": "193Ir"}, "method": {"name": "r²SCAN", "program": "dft", "known_error": "These runs use's own PAW data, which differ from the ground state's."}, "notes": ["Spin–orbit coupling is left out, which can move the gradients at and beside Ir and In. In our tests it moved some heavy elements' by next to nothing, and Bi's in Bi₂Se₃ by over half."], "values": {"sites": {"Ir": {"isomer_shift_mm_per_s": -1.25, "quadrupole_splitting_mm_per_s": -1.69, "Vzz_1e21_V_per_m2": -10.9, "asymmetry": 0.07, "Vzz_axis": "at 70° to its shortest bond (to In)"}}}, "structure": {"cell": {"a": 9.467, "c": 5.834}, "sites": [["Sr", "2a", 0, 0, 0], ["Ir", "8f", 0.25, 0.25, 0.25], ["In", "8i", 0.3371, 0, 0], ["In", "8j", 0.2764, 0.5, 0]], "relaxed_in": "r²SCAN", "starting_structure": "a calculated one from the Alexandria database"}, "ground_state": {"method": "r²SCAN", "program": "dft", "energy_above_hull_meV_per_atom": 84, "magnetic_order": "none"}, "notes_on_the_results": {"notes": ["The parameters are for atoms at rest. Velocities are for the γ ray of 73 keV. The splitting has the sign of eQVzz, for the ground level's tabulated quadrupole moment Q of +751 mb (Stone, IAEA, INDC(NDS)-0833, 2021).", "By Löwdin's projections in the DFT code, Ir's d orbitals hold 8.22 electrons, and dxy + dx²−y² − (dxz + dyz)/2 − dz² is +0.10, with z along the axis of Vzz. These counts move charge from anions to cations, so they compare only between sites with like neighbours, and to about 0.03 electron. A positive imbalance makes Vzz more positive, but uneven p orbitals, which aren't counted, often outweigh it.", "The isomer shift is against Ir metal, from the density at the nucleus by a straight line that is fitted to the measured shifts of 7 sites. So few sites make the known error itself unsure, and five of them are complex ions, which we calculated in salts of our own choice."]}, "run_times": {"this_property": ["r²SCAN single point with electric field gradients (13 atoms, 768 k-points): 73 s on 4 vCPUs (Intel Xeon).", "r²SCAN single point with electric field gradients on a coarser k-mesh as a check (13 atoms, 360 k-points): 91 s on 4 vCPUs (Intel Xeon).", "r²SCAN single point (13 atoms, 360 k-points): 35 s on 4 vCPUs (Intel Xeon).", "Together these used 13 vCPU-minutes."]}}